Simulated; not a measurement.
{"formula": "CoSb(PO4)2", "space_group": "P-1", "property": "electric field gradients and quadrupole couplings", "method": {"name": "r²SCAN+U (U = 2.3 eV on Co)", "program": "dft", "known_error": "In our tests on 74 crystals, none a known magnet or with a U, 83 quadrupole couplings lay typically 10% from the measured ones, but small ones can be far off, and in four salts with nearly degenerate d orbitals Fe's Mössbauer splittings were mostly 1.6 to 3 times too large."}, "notes": ["The gradients are for atoms at rest. Vzz is the tensor's principal value of largest size. A coupling is the size of eQVzz/h, for the isotope's tabulated quadrupole moment Q (Stone, IAEA, INDC(NDS)-0833, 2021). A site's number counts its element's sites in the structure's order.", "Spin–orbit coupling is left out, which can move the gradients at and beside Sb. In our tests it moved some heavy elements' by next to nothing, and Bi's in Bi₂Se₃ by over half.", "The gradients are those of the magnetic state, whose order, uneven filling of the orbitals or slight distortion can give a site a gradient or an asymmetry that the structure's symmetry forbids. Where it makes a site's atoms differ, the largest is given. An NQR line leaves out the hyperfine field of that order, which would split it.", "The remaining notes are on the crystal's structure and ground state.", "In our tests on oxides, the gap in r²SCAN with a U missed measured ones by 0.5 eV on average, and was about as often too wide as too narrow.", "r²SCAN+U can choose the wrong magnetic order, or give one to a crystal that really has none."], "caution": "Some of these results are doubtful; see the notes after them.", "values": {"sites": {"Co1": {"Vzz_1e21_V_per_m2": 9.35, "asymmetry": 0.25, "isotope": "59Co", "quadrupole_coupling_size_MHz": 94.9, "highest_NQR_line_MHz": 20.2}, "Co2": {"Vzz_1e21_V_per_m2": -7.06, "asymmetry": 0.43, "isotope": "59Co", "quadrupole_coupling_size_MHz": 71.7, "highest_NQR_line_MHz": 15.1}, "Sb1": {"Vzz_1e21_V_per_m2": -31.1, "asymmetry": 0.06, "Vzz_axis": "at 18° to its shortest bond (to O)", "isotope": "121Sb", "quadrupole_coupling_size_MHz": 408, "highest_NQR_line_MHz": 122}, "Sb2": {"Vzz_1e21_V_per_m2": -6.92, "asymmetry": 0.19, "Vzz_axis": "at 16° to its shortest bond (to O)", "isotope": "121Sb", "quadrupole_coupling_size_MHz": 90.8, "highest_NQR_line_MHz": 27.1}, "P1": {"Vzz_1e21_V_per_m2": -4.24, "asymmetry": 0.62}, "P2": {"Vzz_1e21_V_per_m2": 3.92, "asymmetry": 0.76}, "P3": {"Vzz_1e21_V_per_m2": -4.09, "asymmetry": 0.83}, "P4": {"Vzz_1e21_V_per_m2": -3.9, "asymmetry": 0.65}, "O1": {"Vzz_1e21_V_per_m2": 9.94, "asymmetry": 0.12, "isotope": "17O", "quadrupole_coupling_size_MHz": 6.16, "highest_NQR_line_MHz": 1.84}, "O2": {"Vzz_1e21_V_per_m2": 12.0, "asymmetry": 0.17, "isotope": "17O", "quadrupole_coupling_size_MHz": 7.42, "highest_NQR_line_MHz": 2.21}, "O3": {"Vzz_1e21_V_per_m2": -9.97, "asymmetry": 0.77, "isotope": "17O", "quadrupole_coupling_size_MHz": 6.17, "highest_NQR_line_MHz": 1.69}, "O4": {"Vzz_1e21_V_per_m2": 9.58, "asymmetry": 0.13, "isotope": "17O", "quadrupole_coupling_size_MHz": 5.93, "highest_NQR_line_MHz": 1.77}, "O5": {"Vzz_1e21_V_per_m2": 10.2, "asymmetry": 0.36, "isotope": "17O", "quadrupole_coupling_size_MHz": 6.34, "highest_NQR_line_MHz": 1.86}, "O6": {"Vzz_1e21_V_per_m2": 9.56, "asymmetry": 0.61, "isotope": "17O", "quadrupole_coupling_size_MHz": 5.92, "highest_NQR_line_MHz": 1.67}, "O7": {"Vzz_1e21_V_per_m2": 13.9, "asymmetry": 0.16, "isotope": "17O", "quadrupole_coupling_size_MHz": 8.61, "highest_NQR_line_MHz": 2.57}, "O8": {"Vzz_1e21_V_per_m2": 13.9, "asymmetry": 0.4, "isotope": "17O", "quadrupole_coupling_size_MHz": 8.6, "highest_NQR_line_MHz": 2.51}, "O9": {"Vzz_1e21_V_per_m2": 13.4, "asymmetry": 0.43, "isotope": "17O", "quadrupole_coupling_size_MHz": 8.3, "highest_NQR_line_MHz": 2.41}, "O10": {"Vzz_1e21_V_per_m2": -10.3, "asymmetry": 0.78, "isotope": "17O", "quadrupole_coupling_size_MHz": 6.39, "highest_NQR_line_MHz": 1.75}, "O11": {"Vzz_1e21_V_per_m2": 10.4, "asymmetry": 0.88, "isotope": "17O", "quadrupole_coupling_size_MHz": 6.44, "highest_NQR_line_MHz": 1.74}, "O12": {"Vzz_1e21_V_per_m2": 13.0, "asymmetry": 0.43, "isotope": "17O", "quadrupole_coupling_size_MHz": 8.05, "highest_NQR_line_MHz": 2.34}, "O13": {"Vzz_1e21_V_per_m2": 8.43, "asymmetry": 0.22, "isotope": "17O", "quadrupole_coupling_size_MHz": 5.22, "highest_NQR_line_MHz": 1.55}, "O14": {"Vzz_1e21_V_per_m2": 7.46, "asymmetry": 0.82, "isotope": "17O", "quadrupole_coupling_size_MHz": 4.62, "highest_NQR_line_MHz": 1.26}, "O15": {"Vzz_1e21_V_per_m2": 8.27, "asymmetry": 0.82, "isotope": "17O", "quadrupole_coupling_size_MHz": 5.12, "highest_NQR_line_MHz": 1.4}, "O16": {"Vzz_1e21_V_per_m2": 8.21, "asymmetry": 0.3, "isotope": "17O", "quadrupole_coupling_size_MHz": 5.08, "highest_NQR_line_MHz": 1.5}}}, "structure": {"cell": {"a": 4.863, "b": 9.872, "c": 12.564, "alpha": 89.55, "beta": 89.64, "gamma": 82.7}, "sites": [["Co", "2i", 0.1049, 0.2788, 0.1723], ["Co", "2i", 0.154, 0.2944, 0.615], ["Sb", "2i", 0.2778, 0.8239, 0.6055], ["Sb", "2i", 0.4382, 0.7942, 0.1251], ["P", "2i", 0.0964, 0.3953, 0.8689], ["P", "2i", 0.1872, 0.3964, 0.3816], ["P", "2i", 0.2767, 0.9205, 0.3577], ["P", "2i", 0.3546, 0.9102, 0.8888], ["O", "2i", 0.094, 0.5456, 0.8681], ["O", "2i", 0.108, 0.6536, 0.6201], ["O", "2i", 0.131, 0.8296, 0.4364], ["O", "2i", 0.1403, 0.55, 0.3769], ["O", "2i", 0.15, 0.0691, 0.3687], ["O", "2i", 0.1955, 0.8426, 0.8052], ["O", "2i", 0.2004, 0.6436, 0.1265], ["O", "2i", 0.2068, 0.8696, 0.2423], ["O", "2i", 0.2337, 0.8711, 0.0008], ["O", "2i", 0.2748, 0.3182, 0.7744], ["O", "2i", 0.2832, 0.3265, 0.9611], ["O", "2i", 0.2974, 0.0692, 0.8756], ["O", "2i", 0.3371, 0.1257, 0.1131], ["O", "2i", 0.3503, 0.3318, 0.2854], ["O", "2i", 0.3503, 0.3352, 0.4798], ["O", "2i", 0.414, 0.1019, 0.6258]], "relaxed_in": "r²SCAN+U (U = 2.3 eV on Co)", "starting_structure": "a calculated one from the Materials Project"}, "ground_state": {"method": "r²SCAN+U", "program": "dft", "energy_above_hull_meV_per_atom": 60, "magnetic_order": "ferrimagnetic", "kind_of_order_is_decided_in_this_method": false}, "notes_on_the_results": {"notes": ["By Löwdin's projections, Sb1's p orbital along the axis of Vzz holds 0.63 electrons, and the two across it 0.48 each on average; Sb2's p orbital along the axis of Vzz holds 0.56 electrons, and the two across it 0.55 each on average. These counts move charge from anions to cations, so they compare only between sites with like neighbours, and to about 0.03 electron. In our tests an imbalance of under 0.2 electron followed the gradient poorly.", "Where the asymmetry is near 1, Vzz's sign and axis say little.", "The remaining notes are on the crystal's structure and ground state.", "The crystal's relaxation began in space group P1 with 48 atoms in the primitive cell, and ended within 0.03 Å of the higher symmetry of space group P-1.", "The electrons with a U may settle in several states, and this is the lowest that a search found in this cell."]}, "run_times": {"this_property": ["r²SCAN+U single point with electric field gradients (48 atoms, 64 k-points, spin-polarised): 6.4 min on 16 vCPUs (Intel Xeon).", "r²SCAN+U single point (48 atoms, 64 k-points, spin-polarised): 7.9 min on 16 vCPUs (Intel Xeon).", "Together these used 3.8 vCPU-hours."]}}